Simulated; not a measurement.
{"formula": "V5Si3", "space_group": "I4/mcm", "property": "relaxed structure and ground state", "method": {"name": "r²SCAN", "program": "VASP 6.6.1", "in_general": "The crystal is relaxed with density functional theory in VASP, a plane-wave PAW code, using r²SCAN, a meta-GGA functional, with spin. DFT starts from a learned potential's guess (PET-MAD or PET-OMat) where that lies near the starting structure, and from the starting structure too where the guess goes far. A few collinear magnetic orders are tried wherever a moment survives, and the relaxation keeps the starting symmetry unless such an order lowers it. All this is at 0 K, for perfectly ordered crystals, without zero-point energy, spin–orbit coupling, a Hubbard U or long-range dispersion forces. VASP gives the energies, forces and stresses, and our own optimiser moves the atoms and the cell, with the stress corrected for the finite cutoff."}, "values": {"volume_Å3_per_atom": 12.84, "density_g_per_cm3": 5.48, "formation_energy_eV_per_atom": -0.621, "cohesive_energy_eV_per_atom": 5.28, "band_gap_eV": 0.0, "magnetic_order": "none"}, "structure": {"cell": {"a": 9.35, "c": 4.698}, "sites": [["V", "4b", 0, 0.5, 0.25], ["V", "16k", 0.0744, 0.2246, 0], ["Si", "4a", 0, 0, 0.25], ["Si", "8h", 0.1659, 0.6659, 0]], "relaxed_in": "r²SCAN", "starting_structure": "a measured one from the Crystallography Open Database", "before_relaxation": {"space_group": "I4/mcm", "cell": {"a": 9.429, "c": 4.756}, "sites": [["V", "4b", 0, 0.5, 0.25], ["V", "16k", 0.074, 0.223, 0], ["Si", "4a", 0, 0, 0.25], ["Si", "8h", 0.17, 0.67, 0]]}}, "measured": ["Measured at an unlisted temperature: a = 9.429 Å and c = 4.756 Å (Acta Chemica Scandinavica 9, 1107, 1955; COD 1539602). The relaxed volume is 2.9% smaller. In the measured cell, the relaxed fractional coordinates put every atom within 0.06 Å of its measured place."], "notes_on_the_results": {"notes": ["Relaxed V₅Si₃: space group I4/mcm, 16 atoms in the primitive cell, 12.84 Å³ per atom, 5.48 g/cm³", "Neighbours: V1 has 10 V (2 at 2.35 and 8 at 2.91 Å) and 4 Si at 2.49 Å. V2 has 6 Si at 2.47 to 2.70 Å and 9 V at 2.66 to 3.13 Å. Si1 has 2 Si at 2.35 Å and 8 V at 2.50 Å. Si2 has 10 V (2 at 2.47, 4 at 2.49 and 4 at 2.70 Å).", "Formation energy: −0.621 eV per atom, from bcc V (space group Im-3m) and Si (space group Fd-3m).", "Cohesive energy: 5.28 eV per atom, from free atoms. The elements' own are V 4.65, Si 4.67. These all leave out spin–orbit coupling, which usually lowers a free atom's energy more than a bound one's, and so would probably lower the crystal's cohesive energy by up to about 0.03 eV per atom.", "Magnetism: no moments. No lower state came from starting with parallel or opposed spins.", "Band gap (r²SCAN): none, so it is a metal. The density of states at the Fermi level, averaged over about 0.1 eV, is 0.57 per eV per atom."]}, "run_times": {"this_calculation": ["VASP, r²SCAN single point, 6 runs (16 atoms, light settings): from 3.8 min (24 k-points, spin-polarised) to 12 min (160 k-points, spin-polarised) on 4 vCPUs, summing to 48 min.", "VASP, r²SCAN single point, 10 runs: from 4.2 min to 52 min (both of those: 16 atoms, 160 k-points, spin-polarised, light settings) on 16 vCPUs, summing to 2.7 h.", "The learned potential PET-OMat, finite-difference Hessian to precondition DFT's relaxation (16 atoms): 9 s on 4 vCPUs (Intel Xeon).", "VASP, r²SCAN relaxation (16 atoms, 160 k-points, 3 steps): 11 min on 16 vCPUs (Intel Xeon).", "VASP, r²SCAN single point with band energies (16 atoms, 320 k-points, bands at 82 k-points): 14 min on 16 vCPUs (AMD EPYC).", "Together these used 54 vCPU-hours."]}}